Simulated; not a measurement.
{"series": "On amorphous HfF₄, one Hf atom takes one CH₃ after another", "what_changes": "their number", "about": "These values are gathered from the members' own records, and the series may have further members that aren't given here. A pair of members is compared in the methods that have both. The methods disagree on it if two put it in opposite orders, each by more than any stated margin, and it's otherwise too close to tell if one is within that margin. Signs are counted likewise. A percentage is null where the mean size is within the margin. Agreement between methods doesn't show that they're right.", "quantities": [{"quantity": "the energy to take up the last ligand from its acid, in eV", "methods_and_checks": ["A model of a step in thermal atomic layer etching. Materials and reagents are varied systematically, so this pair needn't be a known or workable etch. Each value is the energy of its equation's right side less the left, so a large positive one is a very unfavourable step. What isn't in square brackets is a gas. Each gas is the one written molecule, though some would condense or form dimers, as those of Al and Ga do strongly. Plane-wave PAW DFT, with no zero-point terms. Learned potentials proposed the structures, r²SCAN+rVV10 converged them, and any other method is a single point on those. RPBE has no dispersion term, so can put a state that dispersion binds, as it does a large adsorbed molecule, far too high. This sort missed our check against the temperatures at which chlorosilanes and TiCl₄ begin to etch fluoride powders, which tests only an order. Over 17 cases, the energy of an atom's whole removal from one flat face in r²SCAN+rVV10 put 28 of 38 like pairs (74%) in the measured order, where the mark was 75% and chance gives 50%. Those cases rest on seven slabs, and no other ligand or sort of surface was tested. With two or more ligands on the atom, one search alone can miss a far lower form. "], "members": [{"member": "1", "note": "[surface] + CH₄ → [Hf with 1 CH₃] + HF. Its own record lists a doubt.", "r²SCAN+rVV10": 2.37, "HSE06-D3(BJ)": 2.22, "rev-vdW-DF2": 2.3, "RPBE": 2.4, "ωB97M-V": 2.27}, {"member": "2", "note": "[Hf with 1 CH₃] + CH₄ → [Hf with 2 CH₃] + HF. With 2 CH₃, a form with a ligand on a neighbouring atom may lie lower. Its own record lists a doubt.", "r²SCAN+rVV10": 2.47, "HSE06-D3(BJ)": 2.25, "rev-vdW-DF2": 2.33, "RPBE": 2.26, "ωB97M-V": 2.4}, {"member": "3", "note": "[Hf with 2 CH₃] + CH₄ → [Hf with 3 CH₃] + HF. With 2 CH₃, a form with a ligand on a neighbouring atom may lie lower. With 3 CH₃, a form with a ligand on a neighbouring atom may lie lower. Its own record lists a doubt.", "r²SCAN+rVV10": 2.89, "HSE06-D3(BJ)": 2.79, "rev-vdW-DF2": 2.81, "RPBE": 3.06, "ωB97M-V": 2.83}, {"member": "4", "note": "[Hf with 3 CH₃] + CH₄ → [Hf with 4 CH₃] + HF. With 3 CH₃, a form with a ligand on a neighbouring atom may lie lower. With 4 CH₃, a form with a ligand on a neighbouring atom may lie lower. Its own record lists a doubt.", "r²SCAN+rVV10": 2.95, "HSE06-D3(BJ)": 2.84, "rev-vdW-DF2": 2.94, "RPBE": 3.37, "ωB97M-V": 2.9}], "agreement": {"margin": 0.03, "all methods but RPBE": {"on_each_member's_sign": {"agree": 4, "disagree": 0}, "on_each_pair's_order": {"agree": 5, "disagree": 0, "too_close_to_tell": 1}}, "all methods": {"on_each_member's_sign": {"agree": 4, "disagree": 0}, "on_each_pair's_order": {"agree": 5, "disagree": 1}}, "HSE06-D3(BJ) against r²SCAN+rVV10": {"on_each_member's_sign": {"agree": 4, "disagree": 0}, "on_each_pair's_order": {"agree": 5, "disagree": 0, "too_close_to_tell": 1}, "mean_difference": -0.145, "mean_absolute_difference_as_percent_of_the_mean_size": 5.4, "mean_absolute_difference_in_changes_between_members_as_percent_of_their_mean_size": 18.5}, "rev-vdW-DF2 against r²SCAN+rVV10": {"on_each_member's_sign": {"agree": 4, "disagree": 0}, "on_each_pair's_order": {"agree": 5, "disagree": 0, "too_close_to_tell": 1}, "mean_difference": -0.075, "mean_absolute_difference_as_percent_of_the_mean_size": 2.8, "mean_absolute_difference_in_changes_between_members_as_percent_of_their_mean_size": 18.5}, "ωB97M-V against r²SCAN+rVV10": {"on_each_member's_sign": {"agree": 4, "disagree": 0}, "on_each_pair's_order": {"agree": 6, "disagree": 0}, "mean_difference": -0.07, "mean_absolute_difference_as_percent_of_the_mean_size": 2.6, "mean_absolute_difference_in_changes_between_members_as_percent_of_their_mean_size": 7.4}, "RPBE against r²SCAN+rVV10": {"on_each_member's_sign": {"agree": 4, "disagree": 0}, "on_each_pair's_order": {"agree": 5, "disagree": 1}, "mean_difference": 0.102, "mean_absolute_difference_as_percent_of_the_mean_size": 7.8, "mean_absolute_difference_in_changes_between_members_as_percent_of_their_mean_size": 94.0}}}, {"quantity": "the energy for the atom to leave with its ligands, in eV", "methods_and_checks": ["A model of a step in thermal atomic layer etching. Materials and reagents are varied systematically, so this pair needn't be a known or workable etch. Each value is the energy of its equation's right side less the left, so a large positive one is a very unfavourable step. What isn't in square brackets is a gas. Each gas is the one written molecule, though some would condense or form dimers, as those of Al and Ga do strongly. Plane-wave PAW DFT, with no zero-point terms. Learned potentials proposed the structures, r²SCAN+rVV10 converged them, and any other method is a single point on those. RPBE has no dispersion term, so can put a state that dispersion binds, as it does a large adsorbed molecule, far too high. This sort missed our check against the temperatures at which chlorosilanes and TiCl₄ begin to etch fluoride powders, which tests only an order. Over 17 cases, the energy of an atom's whole removal from one flat face in r²SCAN+rVV10 put 28 of 38 like pairs (74%) in the measured order, where the mark was 75% and chance gives 50%. Those cases rest on seven slabs, and no other ligand or sort of surface was tested. With two or more ligands on the atom, one search alone can miss a far lower form. "], "members": [{"member": "1", "note": "[Hf with 1 CH₃] → [vacancy] + HfF₃(CH₃). Its own record lists a doubt.", "r²SCAN+rVV10": 2.91, "HSE06-D3(BJ)": 2.66, "rev-vdW-DF2": 2.13, "ωB97M-V": 2.99}, {"member": "2", "note": "[Hf with 2 CH₃] → [vacancy] + HfF₂(CH₃)₂. With 2 CH₃, a form with a ligand on a neighbouring atom may lie lower. Its own record lists a doubt.", "r²SCAN+rVV10": 2.86, "HSE06-D3(BJ)": 2.7, "rev-vdW-DF2": 2.17, "ωB97M-V": 2.94}, {"member": "3", "note": "[Hf with 3 CH₃] → [vacancy] + HfF(CH₃)₃. With 3 CH₃, a form with a ligand on a neighbouring atom may lie lower. Its own record lists a doubt.", "r²SCAN+rVV10": 2.5, "HSE06-D3(BJ)": 2.32, "rev-vdW-DF2": 1.84, "RPBE": 0.01, "ωB97M-V": 2.57}, {"member": "4", "note": "[Hf with 4 CH₃] → [vacancy] + Hf(CH₃)₄. With 4 CH₃, a form with a ligand on a neighbouring atom may lie lower. Its own record lists a doubt.", "r²SCAN+rVV10": 2.16, "HSE06-D3(BJ)": 1.97, "rev-vdW-DF2": 1.47, "ωB97M-V": 2.23}]}, {"quantity": "the energy of the whole removal from this site, in eV", "methods_and_checks": ["A model of a step in thermal atomic layer etching. Materials and reagents are varied systematically, so this pair needn't be a known or workable etch. Each value is the energy of its equation's right side less the left, so a large positive one is a very unfavourable step. What isn't in square brackets is a gas. Each gas is the one written molecule, though some would condense or form dimers, as those of Al and Ga do strongly. Plane-wave PAW DFT, with no zero-point terms. Learned potentials proposed the structures, r²SCAN+rVV10 converged them, and any other method is a single point on those. RPBE has no dispersion term, so can put a state that dispersion binds, as it does a large adsorbed molecule, far too high. This sort missed our check against the temperatures at which chlorosilanes and TiCl₄ begin to etch fluoride powders, which tests only an order. Over 17 cases, the energy of an atom's whole removal from one flat face in r²SCAN+rVV10 put 28 of 38 like pairs (74%) in the measured order, where the mark was 75% and chance gives 50%. Those cases rest on seven slabs, and no other ligand or sort of surface was tested. With two or more ligands on the atom, one search alone can miss a far lower form. "], "members": [{"member": "1", "note": "[surface] + CH₄ → [vacancy] + HfF₃(CH₃) + HF. Its own record lists a doubt.", "r²SCAN+rVV10": 5.27, "HSE06-D3(BJ)": 4.87, "rev-vdW-DF2": 4.43, "RPBE": 2.91, "ωB97M-V": 5.26}, {"member": "2", "note": "[surface] + 2 CH₄ → [vacancy] + HfF₂(CH₃)₂ + 2 HF. Its own record lists a doubt.", "r²SCAN+rVV10": 7.7, "HSE06-D3(BJ)": 7.17, "rev-vdW-DF2": 6.8, "RPBE": 5.26, "ωB97M-V": 7.61}, {"member": "3", "note": "[surface] + 3 CH₄ → [vacancy] + HfF(CH₃)₃ + 3 HF. Its own record lists a doubt.", "r²SCAN+rVV10": 10.23, "HSE06-D3(BJ)": 9.58, "rev-vdW-DF2": 9.28, "RPBE": 7.72, "ωB97M-V": 10.08}, {"member": "4", "note": "[surface] + 4 CH₄ → [vacancy] + Hf(CH₃)₄ + 4 HF. Its own record lists a doubt.", "r²SCAN+rVV10": 12.85, "HSE06-D3(BJ)": 12.07, "rev-vdW-DF2": 11.85, "RPBE": 10.27, "ωB97M-V": 12.63}], "agreement": {"margin": 0.03, "all methods but RPBE": {"on_each_member's_sign": {"agree": 4, "disagree": 0}, "on_each_pair's_order": {"agree": 6, "disagree": 0}}, "all methods": {"on_each_member's_sign": {"agree": 4, "disagree": 0}, "on_each_pair's_order": {"agree": 6, "disagree": 0}}, "HSE06-D3(BJ) against r²SCAN+rVV10": {"on_each_member's_sign": {"agree": 4, "disagree": 0}, "on_each_pair's_order": {"agree": 6, "disagree": 0}, "mean_difference": -0.59, "mean_absolute_difference_as_percent_of_the_mean_size": 6.5, "mean_absolute_difference_in_changes_between_members_as_percent_of_their_mean_size": 5.0}, "rev-vdW-DF2 against r²SCAN+rVV10": {"on_each_member's_sign": {"agree": 4, "disagree": 0}, "on_each_pair's_order": {"agree": 6, "disagree": 0}, "mean_difference": -0.923, "mean_absolute_difference_as_percent_of_the_mean_size": 10.2, "mean_absolute_difference_in_changes_between_members_as_percent_of_their_mean_size": 2.1}, "ωB97M-V against r²SCAN+rVV10": {"on_each_member's_sign": {"agree": 4, "disagree": 0}, "on_each_pair's_order": {"agree": 6, "disagree": 0}, "mean_difference": -0.117, "mean_absolute_difference_as_percent_of_the_mean_size": 1.3, "mean_absolute_difference_in_changes_between_members_as_percent_of_their_mean_size": 2.7}, "RPBE against r²SCAN+rVV10": {"on_each_member's_sign": {"agree": 4, "disagree": 0}, "on_each_pair's_order": {"agree": 6, "disagree": 0}, "mean_difference": -2.47, "mean_absolute_difference_as_percent_of_the_mean_size": 27.4, "mean_absolute_difference_in_changes_between_members_as_percent_of_their_mean_size": 2.9}}}, {"quantity": "the energy to take up the last ligand from another reagent, in eV", "methods_and_checks": ["A model of a step in thermal atomic layer etching. Materials and reagents are varied systematically, so this pair needn't be a known or workable etch. Each value is the energy of its equation's right side less the left, so a large positive one is a very unfavourable step. What isn't in square brackets is a gas. Each gas is the one written molecule, though some would condense or form dimers, as those of Al and Ga do strongly. Plane-wave PAW DFT, with no zero-point terms. Learned potentials proposed the structures, r²SCAN+rVV10 converged them, and any other method is a single point on those. RPBE has no dispersion term, so can put a state that dispersion binds, as it does a large adsorbed molecule, far too high. This sort missed our check against the temperatures at which chlorosilanes and TiCl₄ begin to etch fluoride powders, which tests only an order. Over 17 cases, the energy of an atom's whole removal from one flat face in r²SCAN+rVV10 put 28 of 38 like pairs (74%) in the measured order, where the mark was 75% and chance gives 50%. Those cases rest on seven slabs, and no other ligand or sort of surface was tested. With two or more ligands on the atom, one search alone can miss a far lower form. "], "members": [{"member": "1", "note": "[surface] + Al(CH₃)₃ → [Hf with 1 CH₃] + AlF(CH₃)₂. Its own record lists a doubt.", "r²SCAN+rVV10": 0.2, "HSE06-D3(BJ)": 0.18, "rev-vdW-DF2": 0.2, "RPBE": 0.34, "ωB97M-V": 0.16}, {"member": "2", "note": "[Hf with 1 CH₃] + Al(CH₃)₃ → [Hf with 2 CH₃] + AlF(CH₃)₂. With 2 CH₃, a form with a ligand on a neighbouring atom may lie lower. Its own record lists a doubt.", "r²SCAN+rVV10": 0.3, "HSE06-D3(BJ)": 0.21, "rev-vdW-DF2": 0.22, "RPBE": 0.2, "ωB97M-V": 0.29}, {"member": "3", "note": "[Hf with 2 CH₃] + Al(CH₃)₃ → [Hf with 3 CH₃] + AlF(CH₃)₂. With 2 CH₃, a form with a ligand on a neighbouring atom may lie lower. With 3 CH₃, a form with a ligand on a neighbouring atom may lie lower. Its own record lists a doubt.", "r²SCAN+rVV10": 0.72, "HSE06-D3(BJ)": 0.75, "rev-vdW-DF2": 0.71, "RPBE": 1.0, "ωB97M-V": 0.71}, {"member": "4", "note": "[Hf with 3 CH₃] + Al(CH₃)₃ → [Hf with 4 CH₃] + AlF(CH₃)₂. With 3 CH₃, a form with a ligand on a neighbouring atom may lie lower. With 4 CH₃, a form with a ligand on a neighbouring atom may lie lower. Its own record lists a doubt.", "r²SCAN+rVV10": 0.78, "rev-vdW-DF2": 0.84, "ωB97M-V": 0.79}]}, {"quantity": "the energy of the whole removal from this site by that reagent, in eV", "methods_and_checks": ["A model of a step in thermal atomic layer etching. Materials and reagents are varied systematically, so this pair needn't be a known or workable etch. Each value is the energy of its equation's right side less the left, so a large positive one is a very unfavourable step. What isn't in square brackets is a gas. Each gas is the one written molecule, though some would condense or form dimers, as those of Al and Ga do strongly. Plane-wave PAW DFT, with no zero-point terms. Learned potentials proposed the structures, r²SCAN+rVV10 converged them, and any other method is a single point on those. RPBE has no dispersion term, so can put a state that dispersion binds, as it does a large adsorbed molecule, far too high. This sort missed our check against the temperatures at which chlorosilanes and TiCl₄ begin to etch fluoride powders, which tests only an order. Over 17 cases, the energy of an atom's whole removal from one flat face in r²SCAN+rVV10 put 28 of 38 like pairs (74%) in the measured order, where the mark was 75% and chance gives 50%. Those cases rest on seven slabs, and no other ligand or sort of surface was tested. With two or more ligands on the atom, one search alone can miss a far lower form. "], "members": [{"member": "1", "note": "[surface] + Al(CH₃)₃ → [vacancy] + HfF₃(CH₃) + AlF(CH₃)₂. Its own record lists a doubt.", "r²SCAN+rVV10": 3.1, "HSE06-D3(BJ)": 2.83, "rev-vdW-DF2": 2.33, "ωB97M-V": 3.14}, {"member": "2", "note": "[surface] + 2 Al(CH₃)₃ → [vacancy] + HfF₂(CH₃)₂ + 2 AlF(CH₃)₂. Its own record lists a doubt.", "r²SCAN+rVV10": 3.36, "HSE06-D3(BJ)": 3.09, "rev-vdW-DF2": 2.59, "RPBE": 1.14, "ωB97M-V": 3.38}, {"member": "3", "note": "[surface] + 3 Al(CH₃)₃ → [vacancy] + HfF(CH₃)₃ + 3 AlF(CH₃)₂. Its own record lists a doubt.", "r²SCAN+rVV10": 3.72, "HSE06-D3(BJ)": 3.46, "rev-vdW-DF2": 2.97, "RPBE": 1.54, "ωB97M-V": 3.73}, {"member": "4", "note": "[surface] + 4 Al(CH₃)₃ → [vacancy] + Hf(CH₃)₄ + 4 AlF(CH₃)₂. Its own record lists a doubt.", "r²SCAN+rVV10": 4.17, "HSE06-D3(BJ)": 3.91, "rev-vdW-DF2": 3.43, "RPBE": 2.03, "ωB97M-V": 4.17}]}]}